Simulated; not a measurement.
{"defect": "a vacancy of O", "passivant": "2 F", "place": "1.4 Å into the amorphous SiO₂ from interface 2, the N face, (000-1), of GaN under SiO₂", "stack": "SiO₂ on the polar faces of GaN", "series": ["the passivants of one O vacancy (at O246, a vacancy of O) in a stack of SiO₂ on the polar faces of GaN, by the passivant"], "model": "The clean cell has 266 atoms and is 11.5 × 11.5 Å in the plane. It repeats 12 Å of GaN and 13 Å of amorphous SiO₂, with no vacuum. In the plane the GaN has r²SCAN's lattice constant (a = 3.184 Å). The film is one small, fully bonded network of about 2.3 g/cm³, which stands in for the glass. Interface 1 has 12 Ga–O bonds to the film. Interface 2 has seven N–Si and four N–Ga bonds to the film, with four Ga atoms in the film beside it. Both faces' bonding was chosen by counting electrons, to fill every bond and to offset the crystal's polarisation. The cell has one threefold Ga atom and three threefold O atoms. The cell is one of 48 networks that were annealed by switching bonds under a model of springs, with six H atoms on chosen sorts of site. The learned potential PET-MAD relaxed the lowest, and r²SCAN chose among eight for a low energy, a clean gap, a small field in the channel and a usual density. The cell was aged until 47 anneals and pushes with PET-MAD proposed nothing that r²SCAN put 0.01 eV lower. r²SCAN then relaxed its atoms and its period. A real interface has many local structures, and this is only one.", "method": "Plane-wave PAW DFT in our DFT code, with waves that fade out about a cutoff of 510 eV and end at 561, the one k-point (¼, ¼, ¼) and 0.01 eV of Gaussian smearing. The meta-GGA r²SCAN and the screened hybrid HSE06 each relaxed all the atoms, at a fixed lattice. The learned potential PET-MAD, which knows no charge, relaxed 48 starts of the bare defect and 54 with the passivant, and proposed their forms. Rough neutral single points, and then the relaxed states' orbitals, suggested which charges could be stable with the Fermi level between about -1.0 and 4.8 eV on HSE06's scale below. No charge past ±4 was tried, nor past ±2 in a cell that differs from the clean one only by an O atom or an added H. r²SCAN relaxed the likeliest forms, and any that were built by rule, with the charge +2, +1 or 0 when bare and +2, +1 or 0 with the passivant. In each charge that the bare defect or the passivated one held, it also relaxed any new form among the lowest two that another learned potential found from those forms and 32 or more distortions. For the bare and the passivated defect that search had two rounds, whose starts and forms are counted together, repeats included. The second had more and other distortions, and handed up to twice as many forms to r²SCAN. HSE06 relaxed the lowest of them, and further starts. Each charge's lowest state was then solved again with a free spin and a search for lower electronic states. A charge counts only if it stays at the defect, and its periodic images are removed by this study's own solution of Komsa and Pasquarello's model for layered dielectrics. The single points are only of the charges that HSE06 holds. So small a cell can't show a shallow level. A layer's band edges are calculated apart, in the same functional on a k-mesh, and lined up by the potential at its inner atoms. They are the bulk material's, and lack a thin layer's confinement, though a monolayer's are those of the lone sheet. A crystal's have r²SCAN's shift from spin–orbit coupling, which nothing else has, and a glass's lie in the tails of its bands. No energy has vibrations or temperature.", "known_errors": "Against 10 measured activation energies of H₂'s reaction with dangling bonds and of the H's loss, with zero-point terms, HSE06 was 0.35 eV off on average (16% of their size). That missed our marks, but beat predicting no change between like cases. The others' mean misses were: HISS 0.36 eV (17%), r²SCAN 0.39 eV (18%). At the Si and Ge of a channel, its barriers counted from H₂ in the gas were on average 0.33 eV too low (21%), and its energies to free an H atom 0.48 eV too high (18%). Some of the measured barriers count from H₂ dissolved in the oxide, which could move that first error by 0.1 eV (6%) either way. Those are all in Si, SiGe, SiC or SiO₂, and no other material's, passivant's or step's energy was checked. r²SCAN's anharmonic X–H stretches were on average 2.6% from 12 measured ones, some of them on free surfaces. That failed our check, as it did no better between like cases than predicting no change. Against 10 measured levels of dangling bonds at Si and SiC under SiO₂, HSE06 was 0.58 eV off on average (28% of the gap). That failed our check, as it did no better between like cases than predicting no change. On Si its +1/0 levels were on average 0.31 eV too low (28%), and its 0/−1 levels 0.13 eV too high (12%). On SiC those of a C adatom over a second-layer C, which may not be the measured centre, were 2.01 eV too high (62%). On the hollow site, which was tried afterwards, its +1/0 level was 0.43 eV too low (13%), and its 0/−1 level 0.92 eV too high (28%). Against 46 measured levels of main-group defects in bulk crystals, placed in the middle of such stacks' channels, HSE06 gave a value for 43, and was 0.13 eV off on average (7% of the gap). That missed our marks, but beat predicting no change between like cases. Against 24 measured levels of transition metals placed likewise, HSE06 was 0.18 eV off on average (13% of the gap). That passed our check. Against 9 measured levels in insulators, which are less surely assigned, HSE06 gave a value for 7, and was 0.54 eV off on average (8% of the insulator's calculated gap), mostly too low. That missed our marks, but beat predicting no change between like cases. Against 36 measured valence offsets at insulators, HSE06 was 0.73 eV off on average (36% of their size), mostly too low. That missed our marks, but beat predicting no change between like cases. HSE06's isotropic hyperfine couplings were a median of 22% from 9 measured ones. That missed our marks, but beat predicting no change between like cases. This stack's HSE06 barrier for holes from GaN into amorphous SiO₂, at its (0001) face, is 1.16 eV (53%) under the median of 4 laboratories' measurements, which span 1.4 eV. This stack's HSE06 barrier for holes from GaN into amorphous SiO₂, at its (000-1) face, is 1.60 eV (60%) under the median of 2 laboratories' measurements, which span 1.1 eV. This stack's HSE06 barrier for electrons from GaN into amorphous SiO₂, at its (0001) face, is 0.31 eV (11%) over one laboratory's measurement. This stack's HSE06 barrier for electrons from GaN into amorphous SiO₂, at its (000-1) face, is 1.10 eV (52%) over one laboratory's measurement. A 4×4 k-mesh moved r²SCAN's formation energies of seven defects by up to 0.03 eV (about 1%) in a stack on Si that is 12 Å wide, and a Si vacancy's by 0.18 eV (about 5%) in one of 11 Å. The search for forms had one round unless the method says two, and it can miss a lower one, above all in a glass. After one round, a harder search put some charge over 0.1 eV lower in r²SCAN in 18 of 70 random defects, by 0.55 eV on average (19% of those formation energies) and up to 1.3. After two, a third round did so in 8 of 50 others, by 0.47 eV on average (23% of those formation energies) and up to 1.0. A state with fewer than two unpaired electrons had our DFT code's light search for lower electronic states, and its standard one lowered none of 180 such states. In 139 defects, VASP's r²SCAN levels on the same structures differed by 0.02 eV on average (0.8% of the first layer's HSE06 gap). In 73 cases drawn at random, a wider search from another seed found a passivated form over 0.1 eV lower in r²SCAN for 21, by up to 3.44 eV (74% of its binding energy). In 69 cases, VASP's r²SCAN binding energy on the same structures differed by 0.03 eV on average (0.5%).", "notes": ["The lone interstitial: In HSE06's charge −1 it brings the new bonds Ga157–O213 and Si186–F267. Charge +1 is lower in part of the gap, with holes in a new bond between two of the stack's anions beside the F.", "Bare: In HSE06 these atoms have left their sites in the clean stack, by up to 2.0 Å: in charge +2, O158. The energies and levels of such a charge include that rearrangement.", "Bare: In HSE06's charge +2 the stack has rebonded well beyond the defect, and an atom over 5 Å away has moved by over 1 Å. Its energy and levels include that rearrangement.", "Bare: The defect may have further levels in its own layer's wider gap, since a charge whose orbital lies in the bands of GaN can't be kept on it here.", "Bare: At a level outside the gap of GaN, one of the two charges would in time give its carrier to those bands. It stays at the defect here, since this thin cell's gap is wider or its own atoms hold it.", "With the passivant: Other charges were tried only in r²SCAN, which gave none that HSE06 took up. This cell can't show a shallow level.", "With the passivant: The defect may have further levels in its own layer's wider gap, since a charge whose orbital lies in the bands of GaN can't be kept on it here.", "Bare: In a separate study of the same states, a cell of twice the area moved HSE06's level +2/+1 by +0.43 eV (13% of the gap). So the levels aren't converged to better than that."], "conventions": "Edges, levels and orbitals count from each functional's own valence edge of GaN, where that layer comes nearest to the bare defect, though a lone interstitial inside that layer counts from the edge at its own place. A built-in field makes that edge vary with depth, which moves any energy that changes the charge. A binding energy is what it takes to remove the passivant, and a reaction energy is negative where passivation gives energy off. An energy at an edge or at mid-gap has the Fermi level there in GaN, and each defect in its lowest held charge. Atoms keep their numbers in the clean stack, added ones follow those, and z runs across the layers. Each near atom is at its periodic image nearest the defect, so a bond may cross the cell's edge. An IAO charge is an atom's charge in our DFT code's intrinsic atomic orbitals.", "band_edges_eV": {"HSE06": {"GaN": {"valence": 0.0, "conduction": 3.21}, "amorphous SiO₂": {"valence": -1.05, "conduction": 6.42}}, "HISS": {"GaN": {"valence": 0.0, "conduction": 4.06}, "amorphous SiO₂": {"conduction": 7.25}}, "TASK": {"GaN": {"valence": 0.0, "conduction": 3.11}, "amorphous SiO₂": {"valence": -0.88, "conduction": 7.61}}, "r²SCAN": {"GaN": {"valence": 0.0, "conduction": 2.36}, "amorphous SiO₂": {"valence": -0.76, "conduction": 5.61}}, "G₀W₀ from HSE06, in the bulk crystal, on HSE06's scale, with no like correction to the defect's levels": {"known_error": "G₀W₀'s edges aren't shown to be better than the hybrids'. It has no vertex terms or vibrations, its gap of Si is 1.41 eV, or 26% over the 1.12 measured at room temperature, and a start from r²SCAN made seven crystals' gaps 6 to 15% narrower.", "GaN": {"valence": -0.8, "conduction": 3.11}}}, "binding_energy_eV": {"against 2 free F atoms": {"with both in charge 0": {"HSE06": 9.48, "HISS": 9.8, "r²SCAN": 10.08}, "at the valence edge": {"r²SCAN": 6.27}, "at mid-gap": {"HSE06": 7.69, "HISS": 8.22, "r²SCAN": 8.64}, "at the conduction edge": {"HSE06": 9.48, "HISS": 9.8, "r²SCAN": 10.08}}, "against 2 separate atoms of interstitial F, as found at one place 4.2 Å into the amorphous SiO₂": {"at the conduction edge, with that as the fluoride ion": {"HSE06": 1.27, "r²SCAN": 1.79}}}, "reaction_energy_at_mid-gap_eV": {"exchanging atoms with F₂ molecules": {"HSE06": -6.14, "HISS": -6.92, "r²SCAN": -6.92}}, "effect on the gap of GaN": {"bare, it has a deep level in the gap; with the passivant, it is neutral across the gap": ["HSE06", "HISS", "r²SCAN"]}, "lowest_held_charges_as_the_Fermi_level_rises_through_that_gap": {"bare": {"HSE06": ["+2", "0"], "HISS": ["+2", "0"], "TASK": ["+2", "0"], "r²SCAN": ["+2", "0"]}, "passivated": {"HSE06": ["0"], "HISS": ["0"], "r²SCAN": ["0"]}}, "charge_transition_levels_eV": {"bare": {"+2/0": {"HSE06": 2.5, "HISS": 2.82, "TASK": 2.19, "r²SCAN": 1.9}, "+1/0, which are never the lowest together in HSE06": {"HSE06": 1.28, "HISS": 1.56, "TASK": 0.87, "r²SCAN": 0.72}}, "passivated": "No deep level was found."}, "agreement_of_the_functionals": {"spread_of_the_binding_energy_at_mid-gap": "0.95 eV, or 12% of HSE06's binding energy", "all_give_the_reaction_with_the_elements_one_sign": true, "all_give_one_effect_on_the_gap": true}, "bare_at_mid-gap_in_HSE06": [{"charge": "+2", "net_spin_moment_mu_B": 0, "atoms": [{"atom": "Si206", "bonds_angstrom": {"O160": 1.597, "O255": 1.644, "O251": 1.659, "N11": 1.776}, "bond_angles_degrees": [89.6, 103.5, 105.1, 105.5, 115.2, 137.6], "iao_charge": 1.73, "iao_charge_in_the_clean_stack": 1.72}, {"atom": "Si209", "bonds_angstrom": {"O162": 1.571, "O170": 1.59, "O213": 1.67, "N5": 1.802}, "bond_angles_degrees": [105.9, 107.6, 108.5, 109.5, 110.4, 114.9], "iao_charge": 1.7, "iao_charge_in_the_clean_stack": 1.71}, {"atom": "Si192", "bonds_angstrom": {"O253": 1.591, "O251": 1.64, "O172": 1.732, "N13": 1.79}, "bond_angles_degrees": [91.5, 103.6, 109.1, 111.5, 117.5, 119.3], "iao_charge": 1.71, "iao_charge_in_the_clean_stack": 1.73}, {"atom": "O255", "bonds_angstrom": {"Si208": 1.625, "Si206": 1.644}, "bond_angles_degrees": [127.8], "iao_charge": -0.9, "iao_charge_in_the_clean_stack": -0.91}, {"atom": "Si205", "bonds_angstrom": {"O216": 1.575, "O167": 1.591, "O158": 1.738, "N1": 1.745}, "bond_angles_degrees": [101.9, 106.0, 107.5, 111.8, 111.9, 116.5], "iao_charge": 1.72, "iao_charge_in_the_clean_stack": 1.73}, {"atom": "O213", "bonds_angstrom": {"Si186": 1.636, "Si209": 1.67}, "bond_angles_degrees": [127.8], "iao_charge": -0.91, "iao_charge_in_the_clean_stack": -0.91}], "distances_across_the_defect_angstrom": {"Si206–Si209": 4.12}, "new_bonds_angstrom": {"O158–Si205": 1.74, "O172–Si192": 1.73, "Si206–O255": 1.64, "Si209–O213": 1.67}, "broken_bonds_angstrom": {"Si192–O255": 2.55, "Si205–O213": 3.25}, "largest_move_of_a_host_atom_angstrom": {"within 5 Å": 2.31, "beyond": 2.03}, "included_correction_for_periodic_images_eV": 0.63}], "passivated_in_HSE06": [{"charge": "0", "net_spin_moment_mu_B": 0, "atoms": [{"atom": "F267", "bonds_angstrom": {"Si206": 1.595}, "iao_charge": -0.49}, {"atom": "F268", "bonds_angstrom": {"Si209": 1.623}, "iao_charge": -0.53}, {"atom": "Si206", "bonds_angstrom": {"O160": 1.553, "F267": 1.595, "O251": 1.627, "N11": 1.756}, "bond_angles_degrees": [100.4, 101.7, 105.3, 114.7, 116.8, 116.9], "iao_charge": 1.77, "iao_charge_in_the_clean_stack": 1.72}, {"atom": "Si209", "bonds_angstrom": {"O162": 1.576, "O170": 1.587, "F268": 1.623, "N5": 1.827}, "bond_angles_degrees": [98.8, 101.6, 103.3, 111.3, 114.3, 123.0], "iao_charge": 1.75, "iao_charge_in_the_clean_stack": 1.71}], "distances_across_the_defect_angstrom": {"Si206–Si209": 3.48}, "new_bonds_angstrom": {"Si206–F267": 1.59, "Si209–F268": 1.62}, "largest_move_of_a_host_atom_angstrom": {"within 5 Å": 0.63, "beyond": 0.06}, "included_correction_for_periodic_images_eV": 0.0, "near_atoms_angstrom": {"Si209": [-0.3, 0.09], "F267": [0.43, 1.3, -0.05], "O170": [1.13, -0.91, -0.6], "O162": [-1.56, -0.19, -0.61], "N5": [-0.26, -0.45, 1.87], "F268": [-0.75, -2.39, 0.18], "Si206": [1.91, 1.85, 0.17], "O251": [3.09, 0.83, -0.27], "N11": [1.96, 1.9, 1.93], "N6": [-1.19, 2.71, 1.66], "Si179": [-1.79, 2.95, -0.14], "O249": [-0.79, 3.09, -1.43], "Ga18": [-0.71, -2.18, 2.69], "H176": [0.72, -3.43, 1.23], "O160": [1.84, 3.22, -0.56], "H175": [-2.47, -2.78, 1.15], "N4": [0.65, -3.45, 2.25], "N2": [-2.49, -2.68, 2.17], "O244": [-0.08, -3.66, -2.24], "Si186": [0.86, -4.31, -1.12], "O213": [-0.18, -4.93, 0.03]}}], "higher_forms_with_the_passivant": {"charge 0": {"r²SCAN": [{"eV_higher": 0.35, "net_spin_moment_mu_B": 0, "new_bonds_angstrom": {"O170–Si206": 1.97, "Si206–F267": 1.71, "Si209–F268": 1.61}}, {"eV_higher": 0.44, "net_spin_moment_mu_B": 0, "new_bonds_angstrom": {"O170–Si206": 1.76, "Si179–F267": 1.83, "Si209–F267": 1.97, "Si209–F268": 1.62}}, {"eV_higher": 0.83, "net_spin_moment_mu_B": 0, "new_bonds_angstrom": {"Si206–F268": 1.72, "Si209–F267": 1.57, "Si209–F268": 1.79}, "broken_bonds_angstrom": {"N5–Si209": 3.21}}]}}, "charges_tried_and_not_held_with_the_passivant": {"r²SCAN": {"+2": "a hole lay in the stack's own filled states, wholly or in part", "+1": "a hole lay in the stack's own filled states, wholly or in part"}}, "run_times": ["r²SCAN relaxation in our DFT code, 42 runs (265 to 267 atoms): 59 to 2,345 s each on 16 vCPUs (AMD EPYC, Intel Xeon, Intel Xeon 6975P-C, Intel Xeon Platinum 8259CL).", "search of the defect's forms with the learned potential PET-MAD, 6 runs (265 to 267 atoms): 181 to 504 s each on 16 vCPUs (AMD EPYC, Intel Xeon).", "r²SCAN single point with a search for lower states in our DFT code, 6 runs (265 to 267 atoms): 203 to 795 s each on 16 vCPUs (AMD EPYC, Intel Xeon).", "r²SCAN rough single points on the proposed forms in our DFT code, 15 runs (265 to 267 atoms): 101 to 422 s each on 16 vCPUs (AMD EPYC, AMD EPYC 9755, Intel Xeon, Intel Xeon 6975P-C).", "relaxations with a learned potential, and not DFT, 12 runs (265 to 267 atoms): 8 to 16 s each on one shared H100.", "HSE06 relaxation in our DFT code, 6 runs (265 to 267 atoms): 371 to 1,480 s each on 16 vCPUs (AMD EPYC, Intel Xeon).", "HSE06 single point with a search for lower states in our DFT code, 4 runs (265 to 266 atoms): 36 to 69 s each on one H200.", "HSE06 relaxation in our DFT code, 3 runs (265 to 267 atoms): 599 to 826 s each on 32 vCPUs (AMD EPYC, Intel Xeon).", "HISS single point with a search for lower states in our DFT code, 4 runs (265 to 266 atoms): 51 to 93 s each on one H200.", "TASK single point with a search for lower states in our DFT code, 4 runs (265 to 266 atoms): 142 to 321 s each on 16 vCPUs (AMD EPYC, Intel Xeon).", "r²SCAN relaxation in our DFT code, 11 runs (267 atoms): 12 to 31 s each on one H100.", "r²SCAN single point with a search for lower states in our DFT code (267 atoms): 13 s on one H100.", "HSE06 relaxation in our DFT code (267 atoms): 17 s on one H100.", "HSE06 single point with a search for lower states in our DFT code (267 atoms): 48 s on one H100.", "HISS single point with a search for lower states in our DFT code (267 atoms): 61 s on one H100.", "HSE06 single point with a search for lower states in our DFT code, 3 runs (267 atoms): 870 to 1,222 s each on 32 vCPUs (AMD EPYC, Intel Xeon)."]}